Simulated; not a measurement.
{"formula": "CoCl2·H2O", "space_group": "Pna2_1", "property": "Bader charges", "method": {"name": "r²SCAN+U+rVV10 (U = 2.3 eV on Co), with Bader's analysis of the density", "program": "our DFT code", "known_error": "In our tests on over 100 crystals, our DFT code's and VASP's mean charges of an element differed by 0.01 e in the median, and by about 0.3 e at most, in perchlorates, where our DFT code's match a calculation with all the electrons."}, "notes": ["A Bader charge is not an oxidation state: in a salt it's usually smaller, and in an alloy it also counts how the atoms share the space.", "Our own script averages the atoms' charges, and gives any maximum of the density on a bond between two like atoms of a non-metal or metalloid to those atoms.", "The remaining notes are on the crystal's structure and ground state.", "In our tests on five chlorides and bromides, the gap in r²SCAN with a U was up to 1.5 eV too narrow.", "r²SCAN+U+rVV10 can choose the wrong magnetic order, or give one to a crystal that really has none.", "With a U, an order of the d orbitals can distort a crystal far more than it really does."], "values": {"mean_charges_e": {"Co": 1.32, "O": -1.24, "H": 0.63, "Cl": -0.67}, "mean_basin_volumes_Å3": {"Co": 10.2, "O": 17.1, "H": 2.0, "Cl": 27.1}}, "structure": {"cell": {"a": 8.766, "b": 11.14, "c": 3.503}, "sites": [["Co", "4a", 0.179, 0.0206, 0], ["O", "4a", 0.1646, 0.6513, 0.4928], ["H", "4a", 0.0549, 0.6402, 0.5158], ["H", "4a", 0.1899, 0.7362, 0.5119], ["Cl", "4a", 0.0316, 0.1281, 0.4977], ["Cl", "4a", 0.1892, 0.4101, 0.0025]], "relaxed_in": "r²SCAN+U+rVV10 (U = 2.3 eV on Co)", "starting_structure": "a measured one from the Crystallography Open Database"}, "ground_state": {"method": "r²SCAN+U+rVV10", "program": "our DFT code", "energy_above_hull_meV_per_atom": 0, "magnetic_order": "antiferromagnetic"}, "notes_on_the_results": {"notes": ["The remaining notes are on the crystal's structure and ground state.", "The crystal's relaxation began in space group Pnma with 24 atoms in the primitive cell, and didn't keep that symmetry."]}, "run_times": {"this_property": ["Our DFT code, r²SCAN+U+rVV10 single point with Bader charges (24 atoms, 144 k-points, spin-polarised): 1.7 min on 16 vCPUs (AMD EPYC)."]}}